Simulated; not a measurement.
{"material": "amorphous Hf₄₇Al₃₃Si₂₀ oxide", "family": "amorphous high-κ oxides", "design": {"base": "Hf", "second": "Si", "second_percent": 20, "third": "Al", "third_percent": 33, "fourth": null, "fourth_percent": 0, "nitrogen": 0}, "nominal_atomic_percent": {"Al": 11.64, "Hf": 16.58, "O": 64.73, "Si": 7.05}, "method": "The learned potential PET-MAD-S 1.6 cooled 6 melts of about 102 atoms (starting temperature 3800 to 4400 K) at 84 to 98 K/ps, with its pressure corrected to DFT's, to 45% of their starting temperature, and then to 300 K in a few ps. r²SCAN+rVV10 then relaxed each glass's atoms and volume at 0 K. Springs kept the hot anions from pairing. So fast a quench leaves more disorder than a real glass has, and the composition may really crystallise or unmix. VASP then calculated the cells in r²SCAN+rVV10 at one k-point, without spin. A cell counts as relaxed if no force is over 0.15 eV/Å. A learned potential proposes how the ions follow a strain or a field, and directions in which it slides are pinned. That can leave one cell's modulus a fifth too high. The moduli are Voigt's averages, an upper bound. Neighbours are counted within 1.32 times the cation's usual distance to its three nearest anions, and their means are over the cations. The mean bond length averages each kind of bond's median. The formation energy is from the elements' crystals and molecules, whose runs had their own cutoff and k-meshes, with no correction. The electrons' responses are plain r²SCAN's. The spectrum is of independent electrons on a finer mesh, with the empty bands raised by HSE06's shift. Tauc's line is fitted where α is 30,000 to 200,000 per cm, and no gap is given where it ends well below the cells' lowest transitions. The index is at 633 nm, from ε∞ in a finite field, with that spectrum's dispersion.", "check_against_measurements": {"summary": "Against measurements on dense films and bulk glasses of oxides and oxynitrides, this method's mean error, and its root-mean-square error in a change, were: density 1% low and 5% (45 cases); Young's modulus 18% low and 21% (29 cases); index 1% high and 3% (34 cases); dielectric constant κ 3% low and 37% (76 cases); Tauc gap 13% low and 23% (31 cases, and 1 with no value). Over amorphous materials of all sorts, they were 1% high and 2% for 50 bond lengths, and 1% high and 13% for 53 coordination numbers. No formation energy or thermal conductivity was compared.", "properties": {"density": {"bar": "met", "least_change_taken_as_resolved": "12%"}, "Young's modulus": {"bar": "missed, with an error in a change of 21% (23% among films), against a bar of 11% and 64% for predicting no change", "least_change_taken_as_resolved": "26%"}, "refractive index": {"bar": "missed, with an error in a change of 4.1% among films, against a bar of 3.5% and 19% for predicting no change", "least_change_taken_as_resolved": "7%"}, "dielectric constant κ": {"bar": "missed, with an error in a change of 37% (45% among films), against a bar of 15% and 90% for predicting no change", "least_change_taken_as_resolved": "57%"}, "Tauc gap": {"bar": "missed, with an error in a change of 23%, against a bar of 9% and 39% for predicting no change", "least_change_taken_as_resolved": "26%"}, "mean bond length": {"bar": "missed, with an error in a change of 2.7% among films, against a bar of 2% and 22% for predicting no change", "least_change_taken_as_resolved": "4%"}, "mean coordination number": {"bar": "missed, with an error in a change of 13% (15% among films), against a bar of 10% and 69% for predicting no change", "least_change_taken_as_resolved": "17%"}}}, "density_g_per_cm3": {"mean": 6.222, "standard_error": 0.119, "cells": 6}, "youngs_modulus_gpa": {"mean": 133.328, "standard_error": 8.381, "cells": 6}, "refractive_index": {"mean": 1.869, "standard_error": 0.014, "cells": 4}, "static_dielectric_constant": {"mean": 11.925, "standard_error": 0.601, "cells": 4}, "tauc_gap_ev": {"mean": 5.814, "standard_error": 0.052, "cells": 4}, "mean_coordination": {"mean": 5.319, "standard_error": 0.076, "cells": 6}, "mean_bond_length_angstrom": {"mean": 1.949, "standard_error": 0.008, "cells": 6}, "formation_energy_ev_per_atom": {"mean": -3.397, "standard_error": 0.011, "cells": 6}, "reuss_lower_bound_on_youngs_modulus_gpa": 123.328, "neighbours": {"Al": {"O": {"number": 4.653, "median_distance_angstrom": 1.817}}, "Hf": {"O": {"number": 6.337, "median_distance_angstrom": 2.105}}, "O": {"Al": {"number": 0.846, "median_distance_angstrom": 1.817}, "Hf": {"number": 1.616, "median_distance_angstrom": 2.105}, "Si": {"number": 0.439, "median_distance_angstrom": 1.63}}, "Si": {"O": {"number": 4.047, "median_distance_angstrom": 1.63}}}, "spectrum": {"note": "Near and below the gap it includes the defect states that so fast a quench leaves.", "photon_energy_ev": [4.8, 5.3, 5.8, 6.3, 6.8, 7.3, 7.8, 8.3, 8.8], "epsilon_2": [0.0, 0.001, 0.042, 0.23, 0.817, 1.687, 2.538, 3.251, 3.482]}, "notes_on_the_results": {"remarks": ["HSE06's highest filled and lowest empty levels at Γ, which may be a defect's, lie 5.47, 5.24, 5.73, 5.64 eV apart in the cells. It puts the six levels on each side of the gap 1.16 eV further apart, on average, than r²SCAN does.", "Tauc's line is fitted to the cells' mean r²SCAN spectrum of independent electrons, raised by that much, where α is 30,000 to 200,000 cm⁻¹. α first reaches 10,000 cm⁻¹ at 5.95 eV and 100,000 cm⁻¹ at 6.75 eV.", "The cells' own indices are 1.907, 1.842, 1.852, 1.872, and those cells' mean density is 6.355 g/cm³."]}, "run_times": ["melt and quench on the learned potential PET-MAD-S 1.6 (with VASP's single points, to correct its pressure), 6 runs (102 atoms): 6,188 to 7,938 s each on 4 vCPUs (AMD EPYC).", "r²SCAN+rVV10 relaxation in VASP, 6 runs (102 atoms): 309 to 886 s each on 16 vCPUs (AMD EPYC).", "r²SCAN response to a field in VASP, 4 runs (102 atoms): 1,476 to 1,637 s each on 16 vCPUs (AMD EPYC).", "r²SCAN+rVV10 force constants in VASP, 4 runs (102 atoms): 481 to 550 s each on 16 vCPUs (AMD EPYC, Intel Xeon).", "r²SCAN+rVV10 elastic constants in VASP, 6 runs (102 atoms): 950 to 1,512 s each on 16 vCPUs (AMD EPYC).", "HSE06 levels in VASP, 4 runs (102 atoms): 191 to 254 s each on 16 vCPUs (AMD EPYC).", "r²SCAN optical spectrum in VASP, 4 runs (102 atoms): 358 to 960 s each on 16 vCPUs (AMD EPYC, Intel Xeon)."]}